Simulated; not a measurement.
{"formula": "RbAuBr2Cl", "space_group": "C2/m", "property": "effective masses", "method": {"name": "r²SCAN+rVV10 without spin–orbit coupling or phonons, as the bare bands' conductivity masses, averaged over each edge's carriers at 300 K", "program": "The DFT code and BoltzTraP2 26.3.1", "known_error": "We have no test on the edges of a gap that may lie between d levels, whose masses depend strongly on the functional."}, "notes": ["A carrier's mass is the harmonic mean over directions.", "The distance to the next band is the least at one k-point, among the states within 0.1 eV of the edge.", "Spin–orbit coupling on its heavy atoms can change the masses markedly.", "Values are capped at 50 mₑ. A heavier mass is only rough, and the interpolation's noise can make it far too light.", "Coordinates of k are in the reciprocal axes of the conventional cell."], "caution": "Some of these results are doubtful; see the notes after them.", "values": {"electron_mass_mₑ": 0.16, "electron_masses_by_direction_mₑ": {"along c": 0.069, "along b": 0.21, "normal to the bc plane": "over 50"}, "electron_density_of_states_mass_mₑ": 0.9, "effective_density_of_conduction_states_at_300_K_per_cm3": 2.1e+19, "conduction_bottom_at": "near k = (0, 0.5, 0)", "distance_to_the_next_conduction_band_eV": 3.21, "hole_mass_mₑ": 0.27, "hole_masses_by_direction_mₑ": {"along b": 0.15, "at 5° from c": 0.27, "at 5° from the normal to the bc plane": 1.3}, "hole_density_of_states_mass_mₑ": 0.69, "effective_density_of_valence_states_at_300_K_per_cm3": 1.4e+19, "valence_top_at": "near k = (0.48, 0, −0.41)", "distance_to_the_next_valence_band_eV": 0.82}, "structure": {"cell": {"a": 12.599, "b": 7.309, "c": 7.975, "beta": 122.92}, "sites": [["Rb", "4i", 0.2449, 0, 0.7624], ["Au", "2a", 0, 0, 0], ["Au", "2d", 0, 0.5, 0.5], ["Br", "8j", 0.029, 0.2613, 0.3059], ["Cl", "4i", 0.2169, 0, 0.1531]], "relaxed_in": "r²SCAN+rVV10", "starting_structure": "a calculated one, made by putting other elements into a structure from the Materials Project or the Crystallography Open Database and relaxing it with the learned potential PET-OMat"}, "ground_state": {"method": "r²SCAN+rVV10", "program": "dft", "energy_above_hull_meV_per_atom": 0, "magnetic_order": "none"}, "notes_on_the_results": {"notes": ["Electrons, whose edge lies at a point near k = (0, 0.5, 0): 0.069 mₑ along c, 0.21 along b and 270 normal to the bc plane, with a harmonic mean of 0.16. Their density-of-states mass, with all bands and valleys, is 0.90 mₑ. At the edge's own wavevector, the next band lies 3.48 eV higher. Among the states within 0.1 eV of the edge, that vertical distance falls to about 3.21 eV.", "The gap of these bands, 0.36 eV, is well under HSE06's with spin–orbit coupling, 0.66, so a light band's mass is probably too light.", "The remaining notes are on the crystal's structure and ground state.", "In r²SCAN+rVV10, a gap as narrow as this crystal's is often half the real one, or less."]}, "run_times": {"this_property": ["r²SCAN+rVV10 single point with band energies, 6 runs (10 atoms, 72 k-points): from 8 s (bands at 55 k-points) to 29 s (bands at 272 k-points) on 16 vCPUs (Intel Xeon), summing to 1.8 min.", "r²SCAN+rVV10 single point with band energies (10 atoms, 72 k-points, bands at 1 k-point): 11 s on 4 vCPUs (Intel Xeon).", "BoltzTraP2, band interpolation and Boltzmann transport (10 atoms, 2 bands, 670 irreducible k-points): 26 s on 4 vCPUs (AMD EPYC).", "Together these used 31 vCPU-minutes."]}}